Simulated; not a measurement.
{"formula": "CaAg2S2", "space_group": "P-3m1", "property": "electronic permittivity and Born charges", "method": {"name": "HSE06 perturbation theory, with the ions held, on the structure from r²SCAN", "program": "dft", "known_error": "In our tests of HSE06 on 19 crystals without moments, the electronic permittivity was typically 2% from the measured one, and at worst 35% too low."}, "notes": ["The indices and the reflectance, at normal incidence, hold well below the gap and above the vibrations, and the polarisability is by Clausius and Mossotti's relation. A single permittivity is a mean over directions, and the single index and the reflectance follow from the mean electronic permittivity. The principal indices are listed lowest first, and the birefringence is their spread.", "Tensors have x along a and y in the plane of a and b, and a Born tensor is that of the atom at its site's listed position, with a row for each direction of the field.", "The structure's stability wasn't tested in HSE06.", "The remaining notes are on the crystal's structure and ground state.", "r²SCAN puts Cu's and Ag's filled d levels too high, so such a compound's gap is typically 0.6 to 1.1 eV too narrow, and can close."], "caution": "Some of these results are doubtful; see the notes after them.", "values": {"electronic_permittivity": 5.97, "refractive_index": 2.44, "principal_refractive_indices": [2.418, 2.418, 2.492], "birefringence": 0.074, "reflectance_below_the_gap": 0.176, "electronic_polarisability_Å3_per_formula_unit": 15.4, "electronic_permittivity_tensor": [[5.84, 0, 0], [0, 5.84, 0], [0, 0, 6.21]], "born_charges_e": [{"site": "Ag", "mean": 1.11, "tensor": [[1.14, 0, 0], [0, 1.14, 0], [0, 0, 1.07]]}, {"site": "Ca", "mean": 2.61, "tensor": [[2.54, 0, 0], [0, 2.54, 0], [0, 0, 2.77]]}, {"site": "S", "mean": -2.42, "tensor": [[-2.41, 0, 0], [0, -2.41, 0], [0, 0, -2.45]]}]}, "structure": {"cell": {"a": 4.175, "c": 6.862}, "sites": [["Ag", "2d", "1/3", "2/3", 0.3811], ["Ca", "1a", 0, 0, 0], ["S", "2d", "1/3", "2/3", 0.7755]], "relaxed_in": "r²SCAN", "starting_structure": "a calculated one, made by putting other elements into a structure from the Materials Project or the Crystallography Open Database and relaxing it with the learned potential PET-OMat"}, "ground_state": {"method": "r²SCAN", "program": "dft", "energy_above_hull_meV_per_atom": 21, "magnetic_order": "none"}, "notes_on_the_results": {"notes": ["Where the gap without exact exchange is narrow or closed, as it is here, HSE06's electronic permittivity can be far off."]}, "run_times": {"this_property": ["HSE06 single point (5 atoms, 108 k-points): 11 s on 16 vCPUs (AMD EPYC).", "HSE06 DFPT permittivity and Born charges with their ground state (5 atoms, 108 k-points, 960-point k-mesh for the field's response in a reduced basis, 2,688-point k-mesh for the sum of the electric susceptibility, 18-point k-mesh for the exact exchange in that response): 7.0 min on 32 vCPUs (AMD EPYC).", "Together these used 3.8 vCPU-hours."]}}